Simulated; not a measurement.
{"formula": "TaCoAl2", "space_group": "P4/mmm", "property": "magnetic moments under pressure", "method": {"name": "r²SCAN, from cells of slightly less and more volume with the shape and atoms relaxed, at 0 K", "program": "dft", "known_error": "In our tests of r²SCAN on three strongly magnetic metals, the net moment's fall with pressure was within 12% of the measured one in two of them, but three times too small in YFe₂, and in 29 crystals whose d ln m/d ln V was 1 or more, another meta-GGA found no magnetic order in half, and typically differed by a factor of two in the rest."}, "notes": ["The values leave out spin–orbit coupling.", "The remaining notes are on the crystal's structure and ground state.", "r²SCAN puts the magnetic metals Cr, Fe and Co too low in energy beside many of their compounds, so one that has been made can seem unstable, most of all where that element is among its competing phases.", "r²SCAN can give a metal moments that are too large, or that the real one lacks, and can choose the wrong order."], "values": {"log_moment_slope_with_log_volume": 3.37, "hydrostatic_bulk_modulus_GPa": 169}, "structure": {"cell": {"a": 2.856, "c": 6.809}, "sites": [["Ta", "1a", 0, 0, 0], ["Co", "1b", 0, 0, 0.5], ["Al", "2h", 0.5, 0.5, 0.2979]], "relaxed_in": "r²SCAN", "starting_structure": "a calculated one from the Alexandria database"}, "ground_state": {"method": "r²SCAN", "program": "dft", "energy_above_hull_meV_per_atom": 42, "magnetic_order": "antiferromagnetic"}, "notes_on_the_results": {"notes": ["With 2% less and more volume (steps of 0.02 in ln V), and the shape and atoms relaxed, in the same magnetic order, the pressure changes by +3.54 and −3.23 GPa, which is a bulk modulus of 169 GPa. Each 1% of volume changes a by 0.31% and c by 0.38%.", "The integral of the spin density's size, which is 0.25 μB per atom, changes by −6.55% when squeezed and by +6.94% when stretched, so d ln m/d ln V is 3.37."]}, "run_times": {"this_property": ["r²SCAN relaxation in a fixed cell, 5 runs (8 atoms, 864 k-points, spin-polarised): from 11 s (1 step) to 23 s (3 steps) on 16 vCPUs (AMD EPYC), summing to 78 s."]}}